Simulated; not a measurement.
{"formula": "RbGdNiO3", "space_group": "Cmcm", "property": "orbital make-up of the electronic states", "method": {"name": "r²SCAN+U (U = 2.4 eV on Ni), with Löwdin's projections of the states", "program": "our DFT code", "known_error": "In our tests on eleven compounds of Cr to Ni, VASP's U, which acts on other orbitals than our DFT code's, gave the d states 1 to 9 points more of the valence edge, in one made the lowest empty state another band's, and moved the d states' centre up by up to 0.4 eV and the anion's p down by up to 0.6 in the five where those were compared, while another choice of orbitals often changes a share by 10 to 60% of itself."}, "notes": ["Our DFT code projects the states on free atoms' orbitals, made orthogonal by Löwdin's method, and our own script averages over energy, so counts and shares are approximate.", "A shell's centre is the mean energy of the middle 80% of its filled states, over all its element's atoms, and its marks are the means around their 10% and 90% points. Its count includes its share of the bonds, so a formally empty shell has one too.", "What a shell has below the lowest energy that is counted, as in the 2s bands of N, O and F, is left out, so its count can be short.", "r²SCAN puts Gd's filled 4f states about 3 eV too high, and its empty ones too low.", "Energies are from the valence-band top, and states are counted down to −12 eV, or −17 for Rb 4p. A shell may have gaps between its marks, so its centre is a mean and needn't be a level. Weight in a distant band can pull a mark far out, and the centre too.", "The U lowers the filled states of the shell that it acts on and raises the empty ones, so these figures depend on its size.", "The shares of the highest filled and the lowest empty state are means over any states that are degenerate with them. Those within 0.3 eV can differ, since a flatter band nearby can outweigh that state.", "The rest of the states lies in shells that aren't named, such as most elements' outer s, or in no orbital, as between the atoms. Most metals' empty p shells aren't projected on, so their neighbours' counts and shares take in part of that weight.", "The d shell of Gd is wide enough to take in part of the neighbours' states, so its weight in the filled states can be too high.", "These states are calculated without spin–orbit coupling, which would split Gd 4f and Rb 4p.", "The remaining notes are on the crystal's structure and ground state.", "In our tests on oxides, the gap in r²SCAN with a U missed measured ones by 0.5 eV on average, and was about as often too wide as too narrow.", "r²SCAN+U can choose the wrong magnetic order, or give one to a crystal that really has none."], "caution": "The crystal's structure or ground state is in some doubt; see the notes after the results.", "structure": {"cell": {"a": 3.53, "b": 12.688, "c": 9.312}, "sites": [["Rb", "4c", 0, 0.2807, 0.25], ["Gd", "4a", 0, 0, 0], ["Ni", "4c", 0, 0.5564, 0.25], ["O", "4c", 0, 0.9712, 0.25], ["O", "8f", 0, 0.3907, 0.5575]], "relaxed_in": "r²SCAN+U (U = 2.4 eV on Ni)", "starting_structure": "a calculated one from the Open Quantum Materials Database"}, "values": {"filled_shells": {"Rb 4p": {"electrons_per_atom": 6.0, "centre_eV": -10.49, "lower_mark_eV": -10.9, "upper_mark_eV": -10.3}, "Gd 5d": {"electrons_per_atom": 1.3, "centre_eV": -2.79, "lower_mark_eV": -4.6, "upper_mark_eV": -1.1}, "Gd 4f": {"electrons_per_atom": 7.1, "centre_eV": -2.39, "lower_mark_eV": -2.8, "upper_mark_eV": -1.7}, "Ni 3d": {"electrons_per_atom": 8.2, "centre_eV": -3.58, "lower_mark_eV": -5.4, "upper_mark_eV": -0.9}, "O 2p": {"electrons_per_atom": 5.1, "centre_eV": -2.15, "lower_mark_eV": -4.2, "upper_mark_eV": -0.5}}, "shares_within_0.3_eV_of_the_valence_band_top_percent": {"O 2p": 70, "Ni 3d": 20, "Gd 4f": 6, "Gd 5d": 1, "the rest": 3}, "shares_within_0.3_eV_of_the_conduction_band_bottom_percent": {"Ni 3d": 84, "O 2p": 9, "Gd 5d": 2, "Gd 4f": 1, "the rest": 5}, "shares_of_the_highest_filled_state_percent": {"O 2p": 66, "Ni 3d": 24, "Gd 4f": 7, "the rest": 3}, "shares_of_the_lowest_empty_state_percent": {"Ni 3d": 84, "O 2p": 7, "Gd 5d": 3, "Gd 4f": 1, "the rest": 5}}, "ground_state": {"method": "r²SCAN+U", "program": "our DFT code", "energy_above_hull_meV_per_atom": 146, "magnetic_order": "antiferromagnetic"}, "notes_on_the_results": {"notes": ["The highest energy at which Rb 4p holds most of the states is −10.10 eV, and the next band begins 4.45 eV above that.", "The remaining notes are on the crystal's structure and ground state.", "In rougher runs, whose k-points may differ, another magnetic order lies only 1.1 meV per Gd or Ni atom above the one that is given, and has a gap in r²SCAN+U that is about 0.6 eV narrower.", "The electrons with a U may settle in several states, and this is the lowest that a search found in this cell."]}, "run_times": {"this_property": ["Our DFT code, r²SCAN+U single point with density of states (24 atoms, 48 k-points, 432-point k-mesh for the density of states, spin-polarised): 2.5 min on 16 vCPUs (Intel Xeon)."]}}